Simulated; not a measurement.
{"material": "amorphous Y₂O₃ on InGaAs₂", "family": "amorphous insulators on silicon, germanium and other cubic channels", "design": {"channel": "InGaAs2", "host": "Y", "guest": null, "share": 0.5, "nitrogen": 0}, "what": "one periodic stack of amorphous Y₂O₃ and InGaAs₂(001), with two interfaces", "formula": "Ga24In24Y54As40O93", "method": "A stack is periodic, with two abrupt interfaces on InGaAs₂(001), and has no native oxide, interlayer, hydrogen or fixed charge. Both of the channel's faces end in Ga and In. The insulator has just enough extra anions to take the electrons of the faces' cut bonds. The channel is an unstrained, ordered cell of eight atoms, and not a random alloy. The insulator was melted and quenched between the faces by the learned potential PET-MAD, with every mass set to 25 u, under restraints that keep the channel whole, its back bonds free of anions, the anions apart and the film unpolarised. Then r²SCAN relaxed it for up to about eight steps at one k-point, with the channel's inner planes held, and lined up the two sides by the potentials at their atoms. The insulator's edges are medians over 6 cells of the glass alone, which PET-MAD quenched and r²SCAN relaxed. They are from PBE0 with 1/ε∞ of exact exchange, in one snapshot of PET-MAD's zero-point and 300 K vibrations. The channel's edges are HSE06's at r²SCAN's lattice, with the valence edge raised as spin–orbit coupling raises r²SCAN's. The code is our DFT code, but for the channel's lattice and spin–orbit shift and the glass's ε∞, which are VASP's.", "check_against_measurements": {"summary": "This method failed its check, against internal photoemission from one group on 12 channels and photoemission from seven groups on silicon. Between channels, a change in the insulator's conduction edge over the channel's valence edge was 0.68 eV off (root mean square), where 0.5 was allowed and predicting no change gives 0.70. A change of insulator was 0.69 eV off for electrons, against 0.64, and 0.87 for holes, against 0.92. Without silica, both were about twice as far off as predicting no change. Against internal photoemission, the conduction edges of insulators other than silica lay 0.5 eV too low on silicon, on average, and 0.5 eV too high on germanium. Barriers for holes were 0.7 eV too high on average, and Al₂O₃'s and HfO₂'s on silicon 0.9 to 2.3 eV too high. Nine of the alloy channels weren't compared, SiGe among them. The channel's gap, which the barrier for electrons subtracts, is unchecked, as are the density, the permittivity and the bonds.", "properties": {}}, "caveats": ["The potential feels no long-range field, and it sets where the ions near the interface end up, and so the interface's dipole. Melting eight pairs again in r²SCAN moved their mean barriers by up to 0.7 eV, and the standard errors leave that out.", "A stack has a gap if r²SCAN gives it over 0.3 eV at its one k-point. The others are averaged in, and the mean is unsound if they are the majority.", "By our own rule, a cell is partly crystallised if its cations' strongest Bragg peak is over half a perfect crystal's. Glassy ones have 0.15 to 0.4 of it, and some lie between.", "The hybrid's gaps of these glasses can miss those of real films by about 2 eV either way. Silica's is 9.9 eV against a measured 8.9 (Afanas'ev and Stesmans, 2000)."], "this_stack": {"electron_barrier_ev": 2.35, "hole_barrier_ev": 2.592, "r2scan_gap_at_one_k_point_ev": 1.496}, "mean_of_all_stacks": {"electron_barrier_ev": 2.441, "hole_barrier_ev": 2.502, "percent_with_a_gap": 100.0}, "partly_crystallised": false, "strongest_bragg_peak_of_the_cations": 0.357, "mean_atom_of_the_channel_faces": {"bonds_to_insulator_anions": 2.125, "bonds_to_insulator_cations": 0.0, "bonds_along_the_face": 0.0, "share_with_under_four_bonds": 0.0}, "largest_force_left_ev_angstrom": 0.06, "quench_ps": 13.8, "structure_from_learned_potential": {"lattice_angstrom": [[11.782, 0.0, 0.0], [0.0, 11.782, 0.0], [0.0, 0.0, 33.237]], "sites_fractional": [["Ga", 0.0304, 0.0043, 0.4365], ["In", 0.2501, 0.2379, 0.463], ["Ga", 0.0249, 0.5228, 0.4489], ["In", 0.2522, 0.7439, 0.4379], ["Ga", 0.5249, 0.0245, 0.4365], ["In", 0.7611, 0.2279, 0.4512], ["Ga", 0.4954, 0.5242, 0.4412], ["In", 0.7433, 0.7146, 0.4349], ["As", 0.1279, 0.3728, 0.4094], ["As", 0.3824, 0.1392, 0.4022], ["As", 0.1258, 0.8722, 0.3939], ["As", 0.3845, 0.6279, 0.392], ["As", 0.6213, 0.3744, 0.4073], ["As", 0.8926, 0.125, 0.3991], ["As", 0.6241, 0.8735, 0.3978], ["As", 0.9, 0.614, 0.3962], ["Ga", 0.0057, 0.2561, 0.3574], ["In", 0.2612, 0.0113, 0.3542], ["Ga", 0.0005, 0.7491, 0.3524], ["In", 0.2429, 0.4923, 0.3551], ["Ga", 0.5037, 0.2548, 0.3576], ["In", 0.7553, 0.0047, 0.354], ["Ga", 0.5044, 0.7558, 0.3525], ["In", 0.746, 0.4925, 0.3558], ["As", 0.1151, 0.125, 0.3102], ["As", 0.385, 0.375, 0.3102], ["As", 0.1151, 0.625, 0.3102], ["As", 0.385, 0.875, 0.3102], ["As", 0.6151, 0.125, 0.3102], ["As", 0.885, 0.375, 0.3102], ["As", 0.6151, 0.625, 0.3102], ["As", 0.885, 0.875, 0.3102], ["Ga", 0.0, 0.0, 0.2658], ["In", 0.25, 0.25, 0.2658], ["Ga", 0.0, 0.5, 0.2658], ["In", 0.25, 0.75, 0.2658], ["Ga", 0.5, 0.0, 0.2658], ["In", 0.75, 0.25, 0.2658], ["Ga", 0.5, 0.5, 0.2658], ["In", 0.75, 0.75, 0.2658], ["As", 0.1151, 0.375, 0.2215], ["As", 0.385, 0.125, 0.2215], ["As", 0.1151, 0.875, 0.2215], ["As", 0.385, 0.625, 0.2215], ["As", 0.6151, 0.375, 0.2215], ["As", 0.885, 0.125, 0.2215], ["As", 0.6151, 0.875, 0.2215], ["As", 0.885, 0.625, 0.2215], ["Ga", 0.0, 0.25, 0.1772], ["In", 0.25, 0.0, 0.1772], ["Ga", 0.0, 0.75, 0.1772], ["In", 0.25, 0.5, 0.1772], ["Ga", 0.5, 0.25, 0.1772], ["In", 0.75, 0.0, 0.1772], ["Ga", 0.5, 0.75, 0.1772], ["In", 0.75, 0.5, 0.1772], ["As", 0.1151, 0.125, 0.1329], ["As", 0.385, 0.375, 0.1329], ["As", 0.1151, 0.625, 0.1329], ["As", 0.385, 0.875, 0.1329], ["As", 0.6151, 0.125, 0.1329], ["As", 0.885, 0.375, 0.1329], ["As", 0.6151, 0.625, 0.1329], ["As", 0.885, 0.875, 0.1329], ["Ga", 0.0018, 0.998, 0.0889], ["In", 0.2502, 0.2504, 0.088], ["Ga", 0.9947, 0.4983, 0.0876], ["In", 0.2459, 0.7568, 0.0888], ["Ga", 0.4955, 0.0008, 0.0873], ["In", 0.75, 0.2515, 0.0884], ["Ga", 0.5001, 0.5002, 0.09], ["In", 0.7475, 0.7519, 0.087], ["As", 0.1043, 0.3657, 0.0421], ["As", 0.3807, 0.1259, 0.0421], ["As", 0.1248, 0.8899, 0.0436], ["As", 0.375, 0.617, 0.0469], ["As", 0.6235, 0.3893, 0.0455], ["As", 0.8743, 0.1122, 0.0461], ["As", 0.6068, 0.8719, 0.0399], ["As", 0.8743, 0.6181, 0.042], ["Ga", 0.9872, 0.2305, 0.0007], ["In", 0.2273, 0.0445, 0.9892], ["Ga", 0.0003, 0.7508, 0.0083], ["In", 0.2189, 0.5145, 0.0024], ["Ga", 0.516, 0.2509, 0.0068], ["In", 0.7278, 0.0111, 0.996], ["Ga", 0.4945, 0.7295, 0.0018], ["In", 0.7253, 0.5239, 0.9904], ["O", 0.0281, 0.8952, 0.7272], ["Y", 0.5506, 0.6365, 0.593], ["O", 0.3964, 0.4316, 0.6636], ["Y", 0.0551, 0.5148, 0.6863], ["O", 0.1448, 0.2658, 0.5203], ["O", 0.8081, 0.7151, 0.4919], ["O", 0.2451, 0.1094, 0.6262], ["O", 0.9655, 0.1712, 0.5805], ["O", 0.7013, 0.7723, 0.8785], ["O", 0.4337, 0.1922, 0.6735], ["Y", 0.0607, 0.6956, 0.6], ["O", 0.4254, 0.4268, 0.762], ["Y", 0.7118, 0.7805, 0.7684], ["O", 0.9317, 0.6538, 0.6621], ["O", 0.1097, 0.6522, 0.9848], ["O", 0.6034, 0.2398, 0.8916], ["O", 0.4806, 0.9555, 0.4847], ["O", 0.4121, 0.7802, 0.9574], ["Y", 0.4773, 0.5042, 0.9345], ["O", 0.9025, 0.5538, 0.8663], ["O", 0.7849, 0.6431, 0.8005], ["O", 0.3397, 0.7656, 0.4953], ["Y", 0.2776, 0.1929, 0.5638], ["Y", 0.2425, 0.1375, 0.7997], ["Y", 0.2604, 0.6082, 0.521], ["Y", 0.5283, 0.7798, 0.4955], ["Y", 0.2367, 0.2285, 0.6779], ["Y", 0.9167, 0.8351, 0.6757], ["O", 0.4679, 0.3373, 0.9631], ["O", 0.1726, 0.3843, 0.7074], ["Y", 0.0108, 0.2886, 0.8264], ["O", 0.6316, 0.1632, 0.9844], ["O", 0.1298, 0.1039, 0.461], ["O", 0.8585, 0.9633, 0.6328], ["O", 0.4038, 0.0524, 0.5652], ["O", 0.8433, 0.1455, 0.7228], ["Y", 0.4641, 0.4854, 0.828], ["O", 0.8625, 0.226, 0.5026], ["O", 0.3235, 0.1081, 0.9413], ["Y", 0.4267, 0.2318, 0.9087], ["O", 0.1458, 0.7661, 0.5447], ["O", 0.1233, 0.6427, 0.4684], ["O", 0.7499, 0.2241, 0.6328], ["O", 0.6266, 0.4939, 0.628], ["Y", 0.284, 0.9013, 0.5463], ["O", 0.5847, 0.7928, 0.5552], ["O", 0.6737, 0.2417, 0.7732], ["Y", 0.7211, 0.5931, 0.8649], ["O", 0.5841, 0.6278, 0.9716], ["O", 0.6224, 0.5369, 0.5418], ["O", 0.5781, 0.9654, 0.8934], ["O", 0.8964, 0.3069, 0.9648], ["Y", 0.7312, 0.0703, 0.6683], ["O", 0.0712, 0.1225, 0.9731], ["O", 0.3953, 0.5009, 0.4837], ["O", 0.3624, 0.1262, 0.8577], ["O", 0.0721, 0.5792, 0.7481], ["O", 0.9462, 0.9518, 0.8782], ["Y", 0.5952, 0.81, 0.6753], ["O", 0.415, 0.8939, 0.6839], ["O", 0.5919, 0.6411, 0.4565], ["Y", 0.5141, 0.2429, 0.7358], ["O", 0.9785, 0.9417, 0.4852], ["Y", 0.739, 0.2285, 0.9361], ["O", 0.0433, 0.1551, 0.6676], ["O", 0.1142, 0.3588, 0.6192], ["O", 0.9183, 0.8383, 0.9743], ["Y", 0.5402, 0.333, 0.6393], ["O", 0.1773, 0.6126, 0.6449], ["Y", 0.4154, 0.0181, 0.6317], ["Y", 0.7741, 0.2212, 0.5636], ["Y", 0.2362, 0.4626, 0.7624], ["O", 0.2145, 0.1195, 0.7324], ["O", 0.9084, 0.7049, 0.5625], ["Y", 0.2723, 0.4699, 0.6141], ["O", 0.8875, 0.4203, 0.6829], ["O", 0.6045, 0.2732, 0.5476], ["O", 0.4235, 0.1171, 0.779], ["Y", 0.5281, 0.7916, 0.903], ["Y", 0.0293, 0.0833, 0.7286], ["O", 0.3021, 0.6392, 0.7201], ["Y", 0.9516, 0.5844, 0.8042], ["Y", 0.5409, 0.1076, 0.5237], ["O", 0.8702, 0.4063, 0.5777], ["O", 0.7523, 0.8804, 0.7113], ["O", 0.3893, 0.8628, 0.8648], ["O", 0.7013, 0.7293, 0.6301], ["Y", 0.4222, 0.96, 0.7441], ["O", 0.5968, 0.0737, 0.7181], ["O", 0.0814, 0.3906, 0.8794], ["O", 0.196, 0.687, 0.8867], ["O", 0.9073, 0.3903, 0.7865], ["Y", 0.15, 0.7552, 0.7446], ["Y", 0.3058, 0.7521, 0.6588], ["Y", 0.2752, 0.992, 0.8926], ["O", 0.3821, 0.2362, 0.5069], ["O", 0.5682, 0.9027, 0.7817], ["Y", 0.0194, 0.1148, 0.5162], ["Y", 0.8029, 0.563, 0.5363], ["Y", 0.507, 0.018, 0.8367], ["O", 0.1864, 0.3173, 0.803], ["O", 0.3882, 0.4026, 0.8811], ["Y", 0.9818, 0.9751, 0.9413], ["O", 0.6247, 0.1219, 0.4625], ["O", 0.6398, 0.4482, 0.8319], ["Y", 0.9235, 0.4218, 0.9112], ["Y", 0.7014, 0.2767, 0.838], ["O", 0.33, 0.8577, 0.6057], ["O", 0.7984, 0.0467, 0.938], ["O", 0.467, 0.6763, 0.6536], ["O", 0.6417, 0.6551, 0.7146], ["Y", 0.9876, 0.7639, 0.5045], ["Y", 0.7212, 0.0507, 0.767], ["Y", 0.7217, 0.8913, 0.5864], ["O", 0.6239, 0.3709, 0.7025], ["O", 0.9543, 0.4997, 0.498], ["O", 0.2888, 0.5715, 0.8203], ["O", 0.1425, 0.534, 0.5635], ["Y", 0.231, 0.7375, 0.9458], ["O", 0.0783, 0.8522, 0.6372], ["O", 0.7341, 0.4675, 0.93], ["O", 0.8569, 0.2809, 0.8749], ["O", 0.6833, 0.082, 0.8313], ["O", 0.3847, 0.5647, 0.5689], ["O", 0.1837, 0.9719, 0.8368], ["O", 0.2918, 0.8474, 0.7701], ["O", 0.1699, 0.916, 0.9416], ["Y", 0.7536, 0.5668, 0.6654], ["Y", 0.4683, 0.5461, 0.7064], ["O", 0.3867, 0.3304, 0.5885], ["Y", 0.2588, 0.7662, 0.831], ["Y", 0.7959, 0.3291, 0.7344], ["Y", 0.224, 0.5025, 0.8803], ["O", 0.1524, 0.031, 0.5543], ["Y", 0.0065, 0.931, 0.8186], ["Y", 0.9399, 0.2891, 0.6354], ["Y", 0.4806, 0.4059, 0.5348], ["Y", 0.758, 0.9479, 0.8731], ["O", 0.8209, 0.9103, 0.7999], ["O", 0.294, 0.541, 0.9448], ["O", 0.0752, 0.7532, 0.8052], ["O", 0.6064, 0.9627, 0.6333], ["O", 0.5162, 0.6083, 0.879], ["O", 0.0306, 0.1173, 0.7956], ["Y", 0.0689, 0.0329, 0.6161], ["O", 0.7015, 0.0482, 0.5535], ["Y", 0.0342, 0.3922, 0.5489]]}, "structure_after_r2scan": {"lattice_angstrom": [[11.782, 0.0, 0.0], [0.0, 11.782, 0.0], [0.0, 0.0, 33.237]], "sites_fractional": [["Ga", 0.0274, 0.0003, 0.437], ["In", 0.2454, 0.2332, 0.4633], ["Ga", 0.0205, 0.5202, 0.4487], ["In", 0.2476, 0.741, 0.4385], ["Ga", 0.5256, 0.0243, 0.4373], ["In", 0.7588, 0.2247, 0.4511], ["Ga", 0.4922, 0.5235, 0.4415], ["In", 0.74, 0.7148, 0.4353], ["As", 0.1252, 0.3701, 0.4097], ["As", 0.3819, 0.1385, 0.4027], ["As", 0.1241, 0.8704, 0.394], ["As", 0.3824, 0.6286, 0.3922], ["As", 0.6189, 0.3729, 0.4079], ["As", 0.8923, 0.1241, 0.3992], ["As", 0.6234, 0.8741, 0.3978], ["As", 0.8975, 0.6146, 0.3961], ["Ga", 0.0052, 0.2553, 0.3574], ["In", 0.2608, 0.0105, 0.3548], ["Ga", 0.9995, 0.7483, 0.3525], ["In", 0.2419, 0.4911, 0.3558], ["Ga", 0.5027, 0.2537, 0.3577], ["In", 0.7551, 0.0043, 0.3542], ["Ga", 0.5038, 0.7556, 0.3528], ["In", 0.7446, 0.4913, 0.3563], ["As", 0.1151, 0.125, 0.3102], ["As", 0.385, 0.375, 0.3102], ["As", 0.1151, 0.625, 0.3102], ["As", 0.385, 0.875, 0.3102], ["As", 0.6151, 0.125, 0.3102], ["As", 0.885, 0.375, 0.3102], ["As", 0.6151, 0.625, 0.3102], ["As", 0.885, 0.875, 0.3102], ["Ga", 0.0, 0.0, 0.2658], ["In", 0.25, 0.25, 0.2658], ["Ga", 0.0, 0.5, 0.2658], ["In", 0.25, 0.75, 0.2658], ["Ga", 0.5, 0.0, 0.2658], ["In", 0.75, 0.25, 0.2658], ["Ga", 0.5, 0.5, 0.2658], ["In", 0.75, 0.75, 0.2658], ["As", 0.1151, 0.375, 0.2215], ["As", 0.385, 0.125, 0.2215], ["As", 0.1151, 0.875, 0.2215], ["As", 0.385, 0.625, 0.2215], ["As", 0.6151, 0.375, 0.2215], ["As", 0.885, 0.125, 0.2215], ["As", 0.6151, 0.875, 0.2215], ["As", 0.885, 0.625, 0.2215], ["Ga", 0.0, 0.25, 0.1772], ["In", 0.25, 0.0, 0.1772], ["Ga", 0.0, 0.75, 0.1772], ["In", 0.25, 0.5, 0.1772], ["Ga", 0.5, 0.25, 0.1772], ["In", 0.75, 0.0, 0.1772], ["Ga", 0.5, 0.75, 0.1772], ["In", 0.75, 0.5, 0.1772], ["As", 0.1151, 0.125, 0.1329], ["As", 0.385, 0.375, 0.1329], ["As", 0.1151, 0.625, 0.1329], ["As", 0.385, 0.875, 0.1329], ["As", 0.6151, 0.125, 0.1329], ["As", 0.885, 0.375, 0.1329], ["As", 0.6151, 0.625, 0.1329], ["As", 0.885, 0.875, 0.1329], ["Ga", 0.0017, 0.9983, 0.0888], ["In", 0.2508, 0.2495, 0.0874], ["Ga", 0.9952, 0.4978, 0.0874], ["In", 0.246, 0.7569, 0.0887], ["Ga", 0.495, 0.0015, 0.0869], ["In", 0.7497, 0.2519, 0.0883], ["Ga", 0.5007, 0.4997, 0.0895], ["In", 0.7475, 0.7516, 0.0867], ["As", 0.1029, 0.3647, 0.0416], ["As", 0.3819, 0.126, 0.041], ["As", 0.1255, 0.8915, 0.0434], ["As", 0.3748, 0.6168, 0.0467], ["As", 0.6255, 0.3905, 0.0448], ["As", 0.873, 0.1115, 0.0459], ["As", 0.6062, 0.8719, 0.0396], ["As", 0.8746, 0.6172, 0.0421], ["Ga", 0.9841, 0.2297, 0.9999], ["In", 0.2258, 0.0467, 0.9883], ["Ga", 0.0005, 0.7517, 0.0089], ["In", 0.2167, 0.5168, 0.0027], ["Ga", 0.5174, 0.2532, 0.0058], ["In", 0.7256, 0.0133, 0.9957], ["Ga", 0.4943, 0.7286, 0.0013], ["In", 0.7264, 0.5254, 0.9892], ["O", 0.0231, 0.8899, 0.7251], ["Y", 0.548, 0.6289, 0.5926], ["O", 0.3936, 0.4222, 0.6622], ["Y", 0.0544, 0.5041, 0.6842], ["O", 0.138, 0.2606, 0.5212], ["O", 0.8049, 0.7109, 0.4922], ["O", 0.2378, 0.1054, 0.6256], ["O", 0.9595, 0.171, 0.5809], ["O", 0.6989, 0.773, 0.8771], ["O", 0.4293, 0.1839, 0.6719], ["Y", 0.0568, 0.6891, 0.6006], ["O", 0.426, 0.4219, 0.7618], ["Y", 0.7121, 0.7802, 0.7689], ["O", 0.9315, 0.6474, 0.6609], ["O", 0.1095, 0.6538, 0.9851], ["O", 0.6026, 0.2418, 0.8898], ["O", 0.483, 0.9523, 0.4847], ["O", 0.4123, 0.7772, 0.9565], ["Y", 0.4727, 0.5083, 0.9342], ["O", 0.9029, 0.5509, 0.8652], ["O", 0.785, 0.6426, 0.8005], ["O", 0.3341, 0.7633, 0.4963], ["Y", 0.2716, 0.1825, 0.5628], ["Y", 0.2386, 0.1367, 0.7987], ["Y", 0.2558, 0.6021, 0.5209], ["Y", 0.5224, 0.7765, 0.4959], ["Y", 0.2331, 0.2245, 0.6776], ["Y", 0.9094, 0.8297, 0.6738], ["O", 0.4687, 0.3406, 0.9625], ["O", 0.1736, 0.3789, 0.7079], ["Y", 0.0091, 0.286, 0.8259], ["O", 0.6293, 0.1631, 0.9825], ["O", 0.1258, 0.0999, 0.462], ["O", 0.8487, 0.9619, 0.6325], ["O", 0.397, 0.0416, 0.5653], ["O", 0.8376, 0.1433, 0.7223], ["Y", 0.4627, 0.4862, 0.8277], ["O", 0.8538, 0.2226, 0.5039], ["O", 0.3194, 0.1123, 0.9402], ["Y", 0.4258, 0.2345, 0.9083], ["O", 0.1409, 0.7572, 0.5449], ["O", 0.1193, 0.6387, 0.4684], ["O", 0.7415, 0.2203, 0.6336], ["O", 0.6199, 0.4887, 0.6291], ["Y", 0.2744, 0.8921, 0.5487], ["O", 0.5796, 0.7862, 0.5557], ["O", 0.6656, 0.2396, 0.7726], ["Y", 0.7216, 0.5926, 0.8657], ["O", 0.5841, 0.6265, 0.9719], ["O", 0.6175, 0.5261, 0.5417], ["O", 0.5779, 0.9674, 0.8934], ["O", 0.8928, 0.3067, 0.9644], ["Y", 0.7232, 0.0649, 0.6686], ["O", 0.0686, 0.1229, 0.9723], ["O", 0.3917, 0.4971, 0.4837], ["O", 0.3604, 0.1287, 0.8572], ["O", 0.0695, 0.5735, 0.7473], ["O", 0.945, 0.951, 0.8779], ["Y", 0.5941, 0.8026, 0.6756], ["O", 0.4157, 0.8857, 0.6849], ["O", 0.5891, 0.6401, 0.4568], ["Y", 0.5077, 0.2382, 0.7347], ["O", 0.9739, 0.9374, 0.4854], ["Y", 0.7391, 0.2261, 0.9341], ["O", 0.0383, 0.1522, 0.6678], ["O", 0.0959, 0.3713, 0.6248], ["O", 0.9184, 0.8354, 0.9738], ["Y", 0.5375, 0.3224, 0.6355], ["O", 0.1763, 0.6103, 0.6454], ["Y", 0.4084, 0.0101, 0.6324], ["Y", 0.7654, 0.2194, 0.5647], ["Y", 0.2384, 0.4652, 0.7607], ["O", 0.2096, 0.1156, 0.7316], ["O", 0.9067, 0.6932, 0.562], ["Y", 0.2672, 0.4655, 0.6142], ["O", 0.8811, 0.4163, 0.6836], ["O", 0.5864, 0.2654, 0.5587], ["O", 0.4192, 0.1133, 0.7785], ["Y", 0.5263, 0.7935, 0.9016], ["Y", 0.0246, 0.0786, 0.7282], ["O", 0.3033, 0.6277, 0.7207], ["Y", 0.9489, 0.5787, 0.8033], ["Y", 0.5346, 0.1026, 0.5252], ["O", 0.8606, 0.4021, 0.5773], ["O", 0.7477, 0.8793, 0.7113], ["O", 0.3889, 0.8661, 0.8635], ["O", 0.7017, 0.7255, 0.6298], ["Y", 0.4211, 0.955, 0.7446], ["O", 0.5911, 0.0694, 0.7185], ["O", 0.081, 0.3897, 0.8784], ["O", 0.1971, 0.6896, 0.8861], ["O", 0.8958, 0.3824, 0.7875], ["Y", 0.143, 0.75, 0.7439], ["Y", 0.3089, 0.7402, 0.6618], ["Y", 0.2739, 0.9937, 0.8916], ["O", 0.3787, 0.2299, 0.5071], ["O", 0.5674, 0.9013, 0.7828], ["Y", 0.0119, 0.1114, 0.5164], ["Y", 0.7981, 0.5576, 0.5349], ["Y", 0.5072, 0.0228, 0.8367], ["O", 0.1814, 0.3157, 0.8017], ["O", 0.3869, 0.4055, 0.881], ["Y", 0.981, 0.9729, 0.941], ["O", 0.6194, 0.1258, 0.4643], ["O", 0.6387, 0.4508, 0.8322], ["Y", 0.9244, 0.4213, 0.9109], ["Y", 0.703, 0.2803, 0.8365], ["O", 0.3197, 0.8507, 0.6084], ["O", 0.7979, 0.045, 0.9376], ["O", 0.469, 0.6683, 0.6539], ["O", 0.6471, 0.6488, 0.7137], ["Y", 0.9838, 0.7582, 0.5048], ["Y", 0.7178, 0.0493, 0.7667], ["Y", 0.7138, 0.8885, 0.5865], ["O", 0.6155, 0.3671, 0.702], ["O", 0.9499, 0.4926, 0.4975], ["O", 0.2879, 0.5714, 0.8198], ["O", 0.1409, 0.5246, 0.5631], ["Y", 0.2297, 0.7383, 0.9456], ["O", 0.0618, 0.85, 0.6343], ["O", 0.739, 0.475, 0.9287], ["O", 0.8558, 0.2801, 0.8753], ["O", 0.6846, 0.0838, 0.8311], ["O", 0.3817, 0.5585, 0.5689], ["O", 0.1828, 0.97, 0.8358], ["O", 0.2868, 0.8427, 0.7684], ["O", 0.1701, 0.9171, 0.9411], ["Y", 0.7542, 0.562, 0.6639], ["Y", 0.4776, 0.5295, 0.7046], ["O", 0.3691, 0.3249, 0.5875], ["Y", 0.2578, 0.7672, 0.83], ["Y", 0.7877, 0.3261, 0.734], ["Y", 0.2221, 0.504, 0.8795], ["O", 0.1433, 0.0243, 0.5544], ["Y", 0.0047, 0.9286, 0.8186], ["Y", 0.9309, 0.2843, 0.6366], ["Y", 0.471, 0.3997, 0.5355], ["Y", 0.757, 0.9483, 0.8724], ["O", 0.8195, 0.9104, 0.7998], ["O", 0.2892, 0.5409, 0.9444], ["O", 0.0729, 0.7506, 0.8043], ["O", 0.5993, 0.9561, 0.6336], ["O", 0.5139, 0.6104, 0.8785], ["O", 0.0284, 0.1141, 0.7951], ["Y", 0.0613, 0.03, 0.616], ["O", 0.6956, 0.0457, 0.5537], ["Y", 0.0262, 0.3878, 0.5494]]}, "definitions": "The barrier for holes is the channel's valence edge less the insulator's, and that for electrons is the insulator's conduction edge less the channel's. By our own rule, the glass's valence edge passes over one filled level for every 20 anions, which in oxides usually puts it 0.2 to 0.7 eV under the highest, and with nitrogen can put it further. Its conduction edge passes over up to as many empty levels that are spread over fewer than ten atoms.", "run_times": ["r²SCAN and HSE06 on the channel's crystal in our DFT code (8 atoms): 279 s on 16 vCPUs (AMD EPYC).", "melt, quench and vibrations of the glass with PET-MAD, 6 runs (100 atoms): 794 to 1,457 s each on 4 vCPUs (AMD EPYC, Intel Xeon).", "r²SCAN relaxation of the glass in our DFT code, 6 runs (100 atoms): 71 to 793 s each on 16 vCPUs (AMD EPYC, Intel Xeon).", "levels of the glass in our DFT code, once with HSE06 and twice with dielectric-dependent PBE0, 6 runs (100 atoms): 268 to 374 s each on 16 vCPUs (AMD EPYC, Intel Xeon).", "melt and quench of the insulator on the channel with PET-MAD, 10 runs (235 atoms): 1,057 to 1,634 s each on 16 vCPUs (AMD EPYC).", "r²SCAN relaxation of the stack in our DFT code, 10 runs (235 atoms): 208 to 559 s each on 16 vCPUs (AMD EPYC, Intel Xeon)."]}